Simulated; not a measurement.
{"formula": "Bi2PdO4", "space_group": "Pbca", "property": "electric field gradients and quadrupole couplings", "method": {"name": "r²SCAN", "program": "dft", "known_error": "In our tests on 74 crystals, 83 quadrupole couplings of various elements lay typically 10% from the measured ones, and within 25% four times in five, though small ones can be far off."}, "notes": ["The gradients are for atoms at rest. Vzz is the tensor's principal value of largest size. A coupling is the size of eQVzz/h, for the isotope's tabulated quadrupole moment Q (Stone, IAEA, INDC(NDS)-0833, 2021, and for Bi arXiv:2503.19488). A site's number counts its element's sites in the structure's order. The gradients are calculated with harder PAW data than usual, which can change the gradients at elements other than Bi by about a tenth.", "Spin–orbit coupling is left out, which can move the gradients at and beside Bi. In our tests it moved some heavy elements' by next to nothing, and Bi's in Bi₂Se₃ by over half.", "The remaining notes are on the crystal's structure and ground state.", "In our tests on compounds of Rh, Ir, Pd, Pt or Au with oxygen or a halogen, the gap in r²SCAN was typically 30 to 50% narrower than HSE06's, which may itself be too wide."], "caution": "Some of these results are doubtful; see the notes after them.", "structure": {"cell": {"a": 4.969, "b": 5.325, "c": 16.02}, "sites": [["Bi", "8c", 0.0214, 0.067, 0.3467], ["Pd", "4a", 0, 0, 0], ["O", "8c", 0.2254, 0.732, 0.9446], ["O", "8c", 0.1126, 0.0614, 0.7944]], "relaxed_in": "r²SCAN", "starting_structure": "a calculated one from the Open Quantum Materials Database"}, "values": {"sites": {"Bi": {"Vzz_1e21_V_per_m2": -56.0, "asymmetry": 0.22, "Vzz_axis": "at 27° to its shortest bond (to O)", "isotope": "209Bi", "quadrupole_coupling_size_MHz": 571, "highest_NQR_line_MHz": 94.8}, "Pd": {"Vzz_1e21_V_per_m2": null}, "O1": {"Vzz_1e21_V_per_m2": 6.21, "asymmetry": 0.97, "isotope": "17O", "quadrupole_coupling_size_MHz": 3.85, "highest_NQR_line_MHz": 1.02}, "O2": {"Vzz_1e21_V_per_m2": -7.38, "asymmetry": 0.6, "isotope": "17O", "quadrupole_coupling_size_MHz": 4.57, "highest_NQR_line_MHz": 1.29}}}, "ground_state": {"method": "r²SCAN", "program": "dft", "energy_above_hull_meV_per_atom": 7, "magnetic_order": "none"}, "notes_on_the_results": {"notes": ["In 10²¹ V/m², Vzz comes out as −6.68 (asymmetry 0.79) at Pd. That isn't given as a value, since it's what is left of large parts that cancel, on which our codes have disagreed.", "By Löwdin's projections, Bi's p orbital along the axis of Vzz holds 0.71 electrons, and the two across it 0.53 each on average. These counts move charge from anions to cations, so they compare only between sites with like neighbours, and to about 0.03 electron. In our tests an imbalance of under 0.2 electron followed the gradient poorly.", "Where the asymmetry is near 1, Vzz's sign and axis say little.", "The remaining notes are on the crystal's structure and ground state.", "The crystal's relaxation moved far from the starting structure.", "The crystal lies 7 meV per atom above another structure of this formula, a measured one (COD 1004064) in space group P4/ncc."]}, "run_times": {"this_property": ["r²SCAN single point with electric field gradients (28 atoms, 100 k-points, 800 eV cutoff): 32 s on 16 vCPUs (Intel Xeon).", "r²SCAN single point (28 atoms, 100 k-points): 21 s on 16 vCPUs (Intel Xeon).", "Together these used 14 vCPU-minutes."]}}